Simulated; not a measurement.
{"film": "hydrogenated amorphous silicon carbonitride (SiCN:H) with 39% H", "guest": "Na", "charge": "0", "method": "Plane-wave PAW DFT in our DFT code, at Γ, in fixed periodic cells with one added atom of the guest. Many starts were proposed by a learned potential, and r²SCAN found every structure here, with a cutoff of 330 eV, coarse grids and a held total spin. Energies are single points at those structures, with a free spin and the program's search for lower electronic states, in r²SCAN, r²SCAN+rVV10 and PBEsol at 570 eV, and in HSE06 and DD-PBE0 at 510 eV. (The cutoffs are smooth, and the program's warnings quote their upper ends, 10% higher.) Another method may prefer another site, spin or path than r²SCAN's. DD-PBE0 is PBE0 with 1/ε∞ of exact exchange, here 0.3. A full shell with a wide gap was tested for a magnetic state only in r²SCAN. There is no spin–orbit coupling, and no thermal or zero-point term. A cell's highest filled and lowest empty Kohn–Sham levels are given where they lie at the guest, shifted for its images, which can put them outside the gap.", "cells": "The film is modelled by 5 periodic cells, with no surface, which were chosen from 12 for a low energy and a wide gap. Each was built from chosen groups, with no dangling bond, by Wooten, Winer and Weaire's bond switching on our own rough springs, at a chosen 1.9 g/cm³, so its chemistry is assumed, and a deposited film has more defects. The learned potential PET-MAD-S 1.6 then relaxed each, with or without a brief anneal, and kept whichever of 50 or more local disturbances lowered it, and r²SCAN+rVV10 relaxed it to zero stress. This record uses 4 of them.", "check_against_measurements": "This film and charge haven't been checked. In the method's main check, which it missed, singly charged ions' barriers in SiO₂ and As₂Se₃ were about a quarter too low. Six looser comparisons were from 56% too low to 31% too high, and four disputed or doubtful measurements were missed by factors of 2 to 9.", "known_errors": "Cells' barriers scatter by a median 21% of their mean. A missed chain leaves a barrier too high, and a missed site too low. Searched twice as hard from another seed, 11 barriers under 2.8 eV moved by a mean of 7% (37% at worst). Higher ones are usually too high: 11 moved by a mean of 12% (39% at worst), mostly downwards. The RPA, at r²SCAN's structures, differed from 113 full shells' barriers by a mean of 4%, and VASP's r²SCAN from 14 barriers by 1%. In cells four times as large, 9 barriers at charge +1 moved by a mean of 1.4%, and 3 other saddles weren't found again. Real films have rarer and deeper traps, and other defects, than a few small cells do.", "film_alone": {"atoms_in_a_cell": {"Si": 36, "N": 22, "C": 28, "H": 54}, "density_g_per_cm3": 1.89, "r²SCAN_permittivity_at_Γ_as_a_median_of_three_cells": {"static": 4.92, "optical": 3.31}, "gap_at_Γ_eV": {"r²SCAN": 4.04, "r²SCAN+rVV10": 3.95, "PBEsol": 3.52, "HSE06": 4.76, "DD-PBE0": 5.89}}, "definitions": "A cell's barrier is the highest top on the lowest chain of hops found that takes the guest from its lowest site to a site at least 10 Å away, and counts from the lowest site. The search, in r²SCAN, pulled the guest from the low sites in many directions, ran elastic bands between some of them, converged the saddles that mattered, and relaxed to both sides of each. The other methods were run only at the first site and r²SCAN's one or two highest tops, so they can miss their own highest. It's that atom's own barrier, with no field and no other defect. The charge is the whole cell's, and the barrier has no correction for its images. The film's strain energy is that of its atoms as they stand, with the guest taken away, over the untouched film. Its lasting change compares the last site with the first, each emptied and relaxed. Two of the film's atoms count as bonded up to 0.33 Å over their covalent radii's sum, unless both are Si, Ge, B or P and they share two or more N, O or C neighbours. A bond is listed as broken or made only if their distance also changes by over 0.5 Å, and a metal's contacts with metals, Si or Ge aren't listed.", "this_charge's_mean_energy_over_the_stablest_at_mid-gap_eV": {"r²SCAN": 0.83, "HSE06": 1.12}, "mean_barrier_eV": {"r²SCAN": 0.89, "r²SCAN+rVV10": 0.87, "PBEsol": 0.8, "HSE06": 0.9, "DD-PBE0": 0.91}, "methods_spread_percent_of_r²SCAN's": 12, "methods_agree_on_the_cells'_order": true, "rates": {"about": "log₁₀ of the rate a second of such a move, from each method's mean barrier, with an assumed prefactor of 10¹³ a second, no field, and the film and the charge unchanged. An error of 0.2 eV is 1.5 powers of ten at 400 °C.", "100 °C": {"r²SCAN": 1.0, "r²SCAN+rVV10": 1.2, "PBEsol": 2.2, "HSE06": 0.8, "DD-PBE0": 0.7, "r²SCAN's_slowest_and_fastest_cells": [-6.2, 6.2]}, "400 °C": {"r²SCAN": 6.3, "r²SCAN+rVV10": 6.5, "PBEsol": 7.0, "HSE06": 6.3, "DD-PBE0": 6.2, "r²SCAN's_slowest_and_fastest_cells": [2.3, 9.3]}}, "by_cell": {"cell 1": {"search": "129 pulls and 4 bands met 24 sites and 6 converged saddles, in 4,473 force calls, of which the last 3,673 gained little or nothing.", "barrier_eV": {"r²SCAN": 0.5, "r²SCAN+rVV10": 0.49, "PBEsol": 0.46, "HSE06": 0.51, "DD-PBE0": 0.52}, "r²SCAN": {"lowest_site": {"film's_bonds_changed": "none", "neighbours_Å": "H 2.46, N 2.56", "guest's_Bader_charge_e": 0.39, "cell's_moment_μB": 1.0, "guest's_Hirshfeld_moment_μB": 0.42, "film's_strain_energy_eV": 0.13, "atoms_within_3.6_Å_of_the_guest_xyz": "H 1.54 1.90 0.29; N -1.74 1.87 -0.12; H -2.27 1.17 -0.62; H 1.48 0.71 2.29; H -2.50 -1.13 0.64; H -1.98 -1.15 -1.97; H 0.24 1.85 2.84; H 0.46 -2.32 2.52; Si -1.12 3.16 -1.21"}, "highest_top": {"distance_from_the_lowest_site_Å": 9.2, "film's_bonds_changed_since_then": "none", "neighbours_Å": "H 2.34, H 2.40, H 2.43, H 2.44", "guest's_Bader_charge_e": 0.48, "cell's_moment_μB": 1.0, "guest's_Hirshfeld_moment_μB": 0.35, "film's_strain_energy_eV": 0.2, "atoms_within_3.6_Å_of_the_guest_xyz": "H 2.21 -0.57 0.53; H -1.54 -1.71 -0.69; H 1.09 -1.37 1.68; H -1.36 0.64 -1.93; C 2.01 -1.48 1.11; H -1.53 2.37 0.28; H 0.74 -2.56 -1.60; H -2.76 -0.22 1.80; Si -2.93 -1.59 -0.14; Si -2.70 1.21 -1.58; N -2.88 -1.19 1.53; N 0.79 -3.33 -0.95; C -2.26 2.71 -0.47"}, "hops": [{"top_eV": 0.14, "neighbours_at_the_top_Å": "none (the nearest is H at 2.69)", "next_site_eV": 0.06, "neighbours_there_Å": "H 2.56", "guest_moves_Å": 2.2, "film's_largest_move_Å": 1.3}, {"top_eV": 0.5, "neighbours_at_the_top_Å": "H 2.34, H 2.40, H 2.43, H 2.44", "next_site_eV": 0.06, "neighbours_there_Å": "H 2.56", "guest_moves_Å": 11.6, "film's_largest_move_Å": 0.0, "lesser_sites_passed": 2}], "film's_bonds_changed_at_the_end": "none", "lasting_change_in_the_film_eV": -0.04}}, "cell 2": {"search": "112 pulls and 12 bands met 55 sites and 12 converged saddles, in 7,282 force calls, of which the last 4,138 gained little or nothing.", "barrier_eV": {"r²SCAN": 1.42, "r²SCAN+rVV10": 1.34, "PBEsol": 1.2, "HSE06": 1.44, "DD-PBE0": 1.48}, "r²SCAN": {"lowest_site": {"film's_bonds_changed": {"broken": {"Si–C": 1}}, "neighbours_Å": "H 2.33, C 2.42, N 2.47, H 2.55, N 2.61", "guest's_Bader_charge_e": 0.86, "cell's_moment_μB": 1.0, "film's_strain_energy_eV": 2.86, "atoms_within_3.6_Å_of_the_guest_xyz": "H 1.61 0.63 1.57; C -0.99 0.33 -2.18; N 1.28 -2.11 -0.02; H 1.58 1.97 0.36; N -0.05 -1.41 2.20; C 2.21 1.33 1.00; H -0.86 1.39 -2.36; H -2.92 -0.58 0.25; Si 1.48 -2.06 1.72; Si -0.02 -3.05 -0.80; N -1.42 -2.83 0.18; Si -0.13 -0.84 -3.22; N 3.05 -0.48 -1.30; Si -1.35 -2.59 1.86; Si -2.74 -0.20 -2.13"}, "highest_top": {"distance_from_the_lowest_site_Å": 0.9, "film's_bonds_changed_since_then": "none", "neighbours_Å": "H 2.33, H 2.51, C 2.56, N 2.67", "guest's_Bader_charge_e": 0.56, "cell's_moment_μB": 1.0, "guest's_Hirshfeld_moment_μB": 0.26, "film's_strain_energy_eV": 1.5, "atoms_within_3.6_Å_of_the_guest_xyz": "H 2.12 -0.03 0.97; H 2.12 1.33 -0.20; C -0.36 -0.45 -2.50; H -0.14 0.62 -2.49; N 0.50 -2.00 1.71; H -2.42 -1.22 -0.20; C 2.74 0.70 0.46; N 1.88 -2.70 -0.51; H -2.45 -1.57 1.68; Si 0.45 -3.13 -1.32; Si -2.15 -0.84 -2.55; C -2.92 -1.71 -1.04; N -0.86 -3.42 -0.31; Si 2.04 -2.62 1.24; Si -0.79 -3.18 1.39"}, "hops": [{"top_eV": 1.42, "neighbours_at_the_top_Å": "H 2.33, H 2.51, C 2.56, N 2.67", "next_site_eV": 0.28, "neighbours_there_Å": "H 2.37, N 2.77", "guest_moves_Å": 2.3, "film's_largest_move_Å": 1.4}, {"top_eV": 1.03, "neighbours_at_the_top_Å": "H 2.29, H 2.31, H 2.33, H 2.44, H 2.48", "next_site_eV": 0.34, "neighbours_there_Å": "H 2.36, H 2.39, H 2.41, N 2.59", "guest_moves_Å": 6.5, "film's_largest_move_Å": 0.6}, {"top_eV": 0.74, "neighbours_at_the_top_Å": "H 2.35, H 2.40, H 2.42, H 2.51", "next_site_eV": 0.28, "neighbours_there_Å": "H 2.37, N 2.77", "guest_moves_Å": 8.4, "film's_largest_move_Å": 0.6}], "film's_bonds_changed_at_the_end": {"made": {"Si–C": 1}}, "lasting_change_in_the_film_eV": 0.0}}, "cell 3": {"search": "201 pulls and 20 bands met 49 sites and 20 converged saddles, in 7,440 force calls, of which the last 3,912 gained little or nothing.", "barrier_eV": {"r²SCAN": 0.72, "r²SCAN+rVV10": 0.73, "PBEsol": 0.62, "HSE06": 0.69, "DD-PBE0": 0.7}, "r²SCAN": {"lowest_site": {"film's_bonds_changed": "none", "neighbours_Å": "H 2.40, N 2.44, N 2.46, N 2.78", "guest's_Bader_charge_e": 0.89, "cell's_moment_μB": 1.0, "film's_strain_energy_eV": 1.52, "atoms_within_3.6_Å_of_the_guest_xyz": "H 1.67 -1.38 1.04; N 1.22 0.63 2.02; N 0.28 -2.25 -0.96; H 2.49 0.75 -0.27; N -0.41 -1.91 1.98; H -1.37 2.47 0.27; H 0.32 0.12 -2.86; Si 1.15 -1.13 2.45; H 1.26 -2.45 -1.12; Si -0.28 -2.97 0.58; H 0.81 1.33 2.63; Si 2.66 1.14 1.17; H -1.79 0.71 2.50; Si -0.79 -2.00 -2.35; N -2.21 -1.83 -1.40; H 0.19 3.27 0.00; H -3.12 0.53 -0.97; C -0.61 -0.35 -3.24; H -2.79 -1.03 -1.60; H -3.25 0.02 1.12; H 2.95 -1.87 -0.31; C -0.89 3.42 -0.01"}, "highest_top": {"distance_from_the_lowest_site_Å": 3.8, "film's_bonds_changed_since_then": "none", "neighbours_Å": "H 1.96, H 2.08, N 2.41, N 2.82", "guest's_Bader_charge_e": 0.87, "cell's_moment_μB": 1.0, "film's_strain_energy_eV": 1.51, "atoms_within_3.6_Å_of_the_guest_xyz": "H -1.12 0.08 1.61; H -0.58 0.43 -1.95; N 2.08 -0.93 0.77; Si 2.75 -0.01 -0.57; N 2.26 1.66 -0.32; H -0.34 -2.63 1.38; Si 0.60 0.60 -2.87; Si -0.72 0.44 3.01; C 2.11 -0.36 -2.28; H -2.96 -0.60 -1.17; Si 2.39 -0.20 2.42; Si 1.96 -2.69 0.76; H -0.91 2.63 2.13; N 1.49 -3.07 -0.91"}, "hops": [{"top_eV": 0.72, "neighbours_at_the_top_Å": "H 1.96, H 2.08, N 2.41, N 2.82", "next_site_eV": 0.31, "neighbours_there_Å": "N 2.35, H 2.37, N 2.46", "guest_moves_Å": 5.3, "film's_largest_move_Å": 1.2, "lesser_sites_passed": 1}, {"top_eV": 0.46, "neighbours_at_the_top_Å": "N 2.38, H 2.46, H 2.55", "next_site_eV": 0.15, "neighbours_there_Å": "H 2.40, N 2.48", "guest_moves_Å": 1.1, "film's_largest_move_Å": 0.7}, {"top_eV": 0.47, "top_is": "the highest point of a pull or a band, as no saddle converged", "neighbours_at_the_top_Å": "H 2.42, N 2.93", "next_site_eV": 0.39, "neighbours_there_Å": "H 2.38, H 2.55, N 2.71", "guest_moves_Å": 4.5, "film's_largest_move_Å": 0.6, "lesser_sites_passed": 1}, {"top_eV": 0.55, "neighbours_at_the_top_Å": "H 2.25, H 2.36, H 2.46, H 2.47, H 2.53, Si 3.00", "next_site_eV": 0.38, "neighbours_there_Å": "H 2.21, H 2.39, N 2.62, N 2.68, Si 3.06", "guest_moves_Å": 4.3, "film's_largest_move_Å": 1.7, "lesser_sites_passed": 1}], "film's_bonds_changed_at_the_end": "none", "lasting_change_in_the_film_eV": 0.0}}, "cell 4": {"search": "151 pulls and 6 bands met 83 sites and 25 converged saddles, in 8,335 force calls, of which the last 3,898 gained little or nothing.", "barrier_eV": {"r²SCAN": 0.93, "r²SCAN+rVV10": 0.94, "PBEsol": 0.91, "HSE06": 0.95, "DD-PBE0": 0.95}, "r²SCAN": {"lowest_site": {"film's_bonds_changed": {"broken": {"Si–C": 1}}, "neighbours_Å": "N 2.49, H 2.50, N 2.50, N 2.71", "guest's_Bader_charge_e": 0.9, "cell's_moment_μB": 1.0, "film's_strain_energy_eV": 1.74, "atoms_within_3.6_Å_of_the_guest_xyz": "N -0.10 1.23 -2.17; H 1.58 -1.13 1.57; N -0.39 -2.39 -0.65; N -2.22 -0.43 -1.50; H -1.68 1.74 1.42; H 0.15 -1.04 2.67; H -2.42 -1.10 1.26; Si -2.11 -2.08 -0.92; H -2.91 0.17 -1.09; C 1.17 -1.42 2.54; Si -1.28 0.14 -2.87; H 2.38 -0.75 -2.07; Si 0.41 -2.34 -2.21; N -0.45 3.23 -0.25; H 0.46 1.29 2.97; Si -0.72 2.89 1.47; Si -1.06 2.66 -1.79; H 2.46 1.35 -1.96; C -2.65 -2.12 0.91; C 2.22 -1.82 -2.04; H 1.67 2.26 2.16; C 0.68 2.31 2.63"}, "highest_top": {"distance_from_the_lowest_site_Å": 10.1, "film's_bonds_changed_since_then": "none", "neighbours_Å": "H 2.22, H 2.23, H 2.32, H 2.33, Si 2.96", "guest's_Bader_charge_e": 0.89, "cell's_moment_μB": 1.0, "film's_strain_energy_eV": 1.77, "atoms_within_3.6_Å_of_the_guest_xyz": "H 1.68 0.32 -1.41; H -1.25 -1.00 -1.56; H -1.23 -1.96 -0.04; H -0.89 -0.79 2.00; H 0.14 2.50 -0.65; C -1.33 -2.01 -1.13; C 0.04 -1.28 2.33; H 0.21 -2.15 1.69; Si 2.40 1.29 -0.52; Si 1.55 -0.16 2.51; C 2.77 0.48 1.13; C 1.21 2.75 -0.60; H 2.30 -1.10 -1.84; H -0.10 0.76 -3.10; N 1.13 -3.18 -0.47; H -3.30 0.11 1.22; H 0.63 -3.47 0.36; H -2.34 -2.34 -1.30; N 0.82 1.18 3.28"}, "hops": [{"top_eV": 0.84, "neighbours_at_the_top_Å": "H 2.36, H 2.53, N 2.93", "next_site_eV": 0.57, "neighbours_there_Å": "H 2.37, N 2.39, H 2.48, H 2.56, Si 3.08", "guest_moves_Å": 8.3, "film's_largest_move_Å": 1.7, "lesser_sites_passed": 3}, {"top_eV": 0.93, "neighbours_at_the_top_Å": "H 2.22, H 2.23, H 2.32, H 2.33, Si 2.96", "next_site_eV": 0.77, "neighbours_there_Å": "H 2.11, H 2.25, H 2.36, H 2.39, N 2.43, H 2.53, C 2.81, Si 2.90", "guest_moves_Å": 3.4, "film's_largest_move_Å": 0.6}], "film's_bonds_changed_at_the_end": "none", "lasting_change_in_the_film_eV": 0.0}}}, "doubts": ["Some of these results are doubtful; see the notes after them."], "notes_on_the_results": {"doubts": ["At the lowest site in cell 3, in r²SCAN, r²SCAN+rVV10, PBEsol and HSE06, an electron lies in the film, away from the guest.", "At the lowest site in cell 3, in DD-PBE0, much of the spin lies in the film, away from the guest.", "At the highest top in cell 3, in r²SCAN, r²SCAN+rVV10, PBEsol, HSE06 and DD-PBE0, an electron lies in the film, away from the guest.", "At the lowest site in cell 4, in r²SCAN, r²SCAN+rVV10, PBEsol, HSE06 and DD-PBE0, much of the spin lies in the film, away from the guest.", "At the highest top in cell 4, in r²SCAN, r²SCAN+rVV10, PBEsol, HSE06 and DD-PBE0, much of the spin lies in the film, away from the guest."]}, "run_times": ["further relaxations at one charge, in r²SCAN at the searches' cutoff, in our DFT code, 4 runs (141 atoms): 67 to 115 s each on one H200.", "a stretch of the search for hops, in r²SCAN at the searches' cutoff, in our DFT code, 4 runs (141 atoms): 719 to 1,333 s each on one H200.", "single points in r²SCAN, with the search for lower states, in our DFT code, 11 runs (140 to 141 atoms): 33 to 400 s each on 8 vCPUs (AMD EPYC, Intel Xeon).", "single points in r²SCAN, then r²SCAN+rVV10, then PBEsol, with the search for lower states, in our DFT code, 10 runs (141 atoms): 128 to 239 s each on 8 vCPUs (AMD EPYC, Intel Xeon).", "single points in HSE06, then DD-PBE0, with the search for lower states, in our DFT code, 10 runs (141 atoms): 20 to 32 s each on one H200.", "relaxations of the film with the guest taken out, in r²SCAN at the searches' cutoff, in our DFT code, 4 runs (140 atoms): 99 to 296 s each on 4 vCPUs (AMD EPYC).", "bands that could complete a lower chain, in r²SCAN at the searches' cutoff, in our DFT code, 3 runs (141 atoms): 32 to 153 s each on one H100."]}